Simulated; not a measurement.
{"formula": "B4C", "space_group": "R-3m", "property": "surface energy and band edges", "of": {"face": "(0 1 -1 2)", "termination": "B, with 2 B at 0.19 Å beneath it as cut"}, "method": {"name": "r²SCAN on a slab, with HSE06 for the band edges that are marked so", "program": "dft", "known_error": "In our tests on ten faces, ionisation energies were on average 0.4 eV off in HSE06 and 0.8 in r²SCAN, and up to 1.1 and 1.7 too low (MgO), and seven faces' affinities 0.3 and 0.4 eV off on average, and up to 0.9 and 1.2; the surface energy is untested."}, "notes": ["The band edges are the crystal's own, and leave out the face's states in the gap.", "The cut breaks 6.9 B–B (1.71 Å) and 6.9 B–C (1.66 Å) bonds per nm², for the two new faces together.", "The slab is bare and stoichiometric. A learned potential (PET-OMat) chose its cut and starting positions, from which r²SCAN relaxed it, with its middle held. A reconstruction may have been missed.", "The remaining notes are on the crystal's structure and ground state.", "A real form can lie above another if it is made at high pressure or temperature. DFT can also misrank two forms, as r²SCAN puts rutile above anatase, and hcp Co above bcc.", "The gap in r²SCAN is typically 20 to 30% too narrow, by our tests."], "values": {"surface_energy_J_per_m2": 2.51, "ionisation_energy_eV": 5.54, "electron_affinity_eV": 3.76, "ionisation_energy_hse06_eV": 5.91, "electron_affinity_hse06_eV": 3.38, "gap_at_face_eV": 1.63, "empty_surface_states_below_conduction_bottom_eV": 0.16, "tensile_surface_stress_averaged_over_directions_N_per_m": -3.3, "outer_atoms_move_out_from_slab_middle_A": {"B": -0.11}}, "structure": {"cell": {"a": 5.632, "c": 12.076}, "sites": [["B", "18h", 0.1079, 0.8921, 0.3861], ["B", "18h", 0.166, 0.834, 0.1404], ["C", "3a", 0, 0, 0], ["C", "6c", 0, 0, 0.1098]], "relaxed_in": "r²SCAN", "starting_structure": "a calculated one from the Alexandria database", "slab": {"atoms": 75, "thickness_A": 19.0, "surface_cell": {"a": 5.17, "b": 5.63, "gamma": 90.0}}}, "ground_state": {"method": "r²SCAN", "program": "dft", "energy_above_hull_meV_per_atom": 78, "magnetic_order": "none"}, "notes_on_the_results": {"notes": ["The remaining notes are on the crystal's structure and ground state.", "The crystal lies 78 meV per atom above another structure of this formula, one from the Materials Project in space group Cm."]}, "run_times": {"this_property": ["The learned potential PET-OMat, first guess at the structure, which DFT may not use (15 atoms): 11 s on 4 vCPUs (AMD EPYC).", "The learned potential PET-OMat, screening and relaxations of candidate slabs, 4 runs (at most 128 atoms): from 2.5 min (1 face) to 11 min (12 faces) on 16 vCPUs, summing to 22 min.", "r²SCAN relaxation in a fixed cell, 11 runs (cell with vacuum): from 14 s (45 atoms, 12 k-points, 7 steps) to 5.8 min (150 atoms, 28 k-points, 7 steps) on 16 vCPUs (Intel Xeon), summing to 13 min.", "r²SCAN single point, 19 runs: from 6 s (45 atoms, 16 k-points, cell with vacuum) to 8.9 min (150 atoms, 66 k-points, cell with vacuum) on 16 vCPUs (Intel Xeon), summing to 30 min.", "r²SCAN single point, 4 runs: from 6 s (15 atoms, 96 k-points) to 27 s (45 atoms, 9 k-points, cell with vacuum) on 4 vCPUs (Intel Xeon), summing to 60 s.", "r²SCAN single point with band energies (75 atoms, 16 k-points, bands at 28 k-points, cell with vacuum): 34 s on 16 vCPUs (Intel Xeon).", "r²SCAN single point with band energies, 2 runs (15 atoms, bands at 1 k-point): 6 s (4×4×4 k-mesh) and 9 s (80 k-points) on 4 vCPUs (Intel Xeon).", "HSE06 single point with band energies (15 atoms, 80 k-points, bands at 5 k-points): 10 s on 16 vCPUs (AMD EPYC).", "HSE06 single point, 4 runs (cell with vacuum): from 50 s (45 atoms, 9 k-points) to 4.3 min (90 atoms, 12 k-points) on 16 vCPUs (Intel Xeon), summing to 9.8 min.", "Together these used 21 vCPU-hours.", "These runs were for 5 cuts of its faces together."]}}